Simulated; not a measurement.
{"formula": "Ba3Cu2Si4", "space_group": "C2/m", "property": "electric field gradients and quadrupole couplings", "method": {"name": "r²SCAN", "program": "dft", "known_error": "In our tests on 74 crystals, 83 quadrupole couplings of various elements lay typically 10% from the measured ones, and within 25% four times in five, though small ones can be far off."}, "notes": ["The gradients are for atoms at rest. Vzz is the tensor's principal value of largest size. A coupling is the size of eQVzz/h, for the isotope's tabulated quadrupole moment Q (Stone, IAEA, INDC(NDS)-0833, 2021). A site's number counts its element's sites in the structure's order."], "caution": "Some of these results are doubtful; see the notes after them.", "structure": {"cell": {"a": 12.466, "b": 4.121, "c": 8.859, "beta": 91.48}, "sites": [["Ba", "2a", 0, 0, 0], ["Ba", "4i", 0.3338, 0, 0.3358], ["Cu", "4i", 0.3906, 0, 0.7217], ["Si", "4i", 0.0527, 0, 0.3893], ["Si", "4i", 0.2807, 0, 0.938]], "relaxed_in": "r²SCAN", "starting_structure": "a calculated one from the Alexandria database"}, "values": {"sites": {"Ba1": {"Vzz_1e21_V_per_m2": -8.04, "asymmetry": 0.04, "isotope": "137Ba", "quadrupole_coupling_size_MHz": 45.9, "highest_NQR_line_MHz": 22.9}, "Ba2": {"Vzz_1e21_V_per_m2": -10.3, "asymmetry": 0.31, "isotope": "137Ba", "quadrupole_coupling_size_MHz": 58.6, "highest_NQR_line_MHz": 29.8}, "Cu": {"Vzz_1e21_V_per_m2": 6.43, "asymmetry": 0.29, "Vzz_axis": "at 89° to its shortest bond (to Si)", "isotope": "63Cu", "quadrupole_coupling_size_MHz": 34.2, "highest_NQR_line_MHz": 17.3}, "Si1": {"Vzz_1e21_V_per_m2": -0.63, "asymmetry": 0.56}, "Si2": {"Vzz_1e21_V_per_m2": 2.47, "asymmetry": 0.09}}}, "ground_state": {"method": "r²SCAN", "program": "dft", "energy_above_hull_meV_per_atom": 38, "magnetic_order": "none"}, "notes_on_the_results": {"notes": ["By Löwdin's projections, Cu's d orbitals hold 9.71 electrons, and dxy + dx²−y² − (dxz + dyz)/2 − dz² is −0.04, with z along the axis of Vzz. These counts move charge from anions to cations, so they compare only between sites with like neighbours, and to about 0.03 electron. A positive imbalance makes Vzz more positive, but uneven p orbitals, which aren't counted, often outweigh it.", "At Ba1, Ba2, Si1 and Si2, a coarser mesh of k-points may change the gradient by up to a quarter, or by 0.04 × 10²¹ V/m² where it is small."]}, "run_times": {"this_property": ["r²SCAN single point with electric field gradients, 2 runs (9 atoms): 15 s (864 k-points) and 28 s (1,764 k-points) on 16 vCPUs (AMD EPYC).", "r²SCAN single point (9 atoms, 384 k-points): 15 s on 16 vCPUs (AMD EPYC).", "Together these used 15 vCPU-minutes."]}}